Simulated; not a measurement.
{"formula": "Tl2CeAs2O6", "space_group": "C2/m", "property": "Bader charges", "method": {"name": "r²SCAN+rVV10, with Bader's analysis of the density", "program": "our DFT code", "known_error": "In our tests on over 100 crystals, our DFT code's and VASP's mean charges of an element differed by 0.01 e in the median, and by about 0.3 e at most, in perchlorates, where our DFT code's match a calculation with all the electrons."}, "notes": ["A Bader charge is not an oxidation state: in a salt it's usually smaller, and in an alloy it also counts how the atoms share the space.", "Our own script averages the atoms' charges, and gives any maximum of the density on a bond between two like atoms of a non-metal or metalloid to those atoms.", "The values leave out spin–orbit coupling."], "caution": "The crystal's structure or ground state is in some doubt; see the notes after the results.", "structure": {"cell": {"a": 9.371, "b": 5.969, "c": 7.155, "beta": 108.8}, "sites": [["Tl", "4i", 0.2237, 0, 0.6518], ["Ce", "2a", 0, 0, 0], ["As", "4i", 0.4052, 0, 0.262], ["O", "4i", 0.2495, 0, 0.0448], ["O", "8j", -0.0162, 0.275, 0.7766]], "relaxed_in": "r²SCAN+rVV10", "starting_structure": "a calculated one from the Alexandria database"}, "values": {"mean_charges_e": {"Tl": 0.73, "Ce": 2.45, "As": 1.72, "O": -1.22}, "mean_basin_volumes_Å3": {"Tl": 27.4, "Ce": 15.9, "As": 15.2, "O": 14.7}}, "ground_state": {"method": "r²SCAN+rVV10", "program": "our DFT code", "energy_above_hull_meV_per_atom": 51, "magnetic_order": "none"}, "notes_on_the_results": {"notes": ["The remaining notes are on the crystal's structure and ground state.", "The crystal's relaxation moved far from the starting structure.", "At its size, the gap in r²SCAN+rVV10 is typically 20 to 40% too narrow, by our tests, and can be under half the real one."]}, "run_times": {"this_property": ["Our DFT code, r²SCAN+rVV10 single point with Bader charges (11 atoms, 192 k-points): 14 s on 16 vCPUs (Intel Xeon)."]}}